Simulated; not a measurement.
{"formula": "BaAu6Si2", "space_group": "P4/mmm", "property": "band gap", "method": {"name": "HSE06, without phonons or spin–orbit coupling", "program": "dft", "known_error": "In our tests HSE06 closed several narrow gaps, of up to 0.3 eV, and an optical one of 0.75 eV. A zero can also be false where the real crystal has a lower symmetry."}, "values": {"band_gap_eV": 0.0, "band_gap_with_spin_orbit_eV": null}, "structure": {"cell": {"a": 4.618, "c": 9.811}, "sites": [["Ba", "1a", 0, 0, 0], ["Au", "1c", 0.5, 0.5, 0], ["Au", "1d", 0.5, 0.5, 0.5], ["Au", "4i", 0, 0.5, 0.3269], ["Si", "2h", 0.5, 0.5, 0.2412]], "relaxed_in": "r²SCAN", "starting_structure": "a calculated one from the Alexandria database"}, "ground_state": {"method": "r²SCAN", "program": "dft", "energy_above_hull_meV_per_atom": 99, "band_gap_eV": 0.0, "band_gap_with_spin_orbit_eV": 0.0, "magnetic_order": "none"}, "notes_on_the_results": {"notes": ["HSE06 with spin–orbit coupling wasn't run, since so plain a metal would have no gap with it either."]}, "run_times": {"this_property": ["HSE06 single point with band energies (9 atoms, 64 k-points, bands at 6 k-points): 49 s on 16 vCPUs (Intel Xeon)."]}}